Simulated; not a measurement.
{"formula": "GeTe", "space_group": "R3m", "property": "Seebeck coefficient against doping and temperature", "of": {"carriers": "electrons"}, "method": {"name": "Boltzmann equation at a constant relaxation time, on HSE06's bands with spin–orbit coupling", "program": "The DFT code and BoltzTraP2 26.3.1", "known_error": "In our tests on 16 doped crystals with gaps under 1 eV in r²SCAN, it missed 66 measured coefficients by 20 μV/K in the median, and nine in ten by under 70. Our tests had bands that were fitted to HSE06's levels at fewer k-points."}, "notes": ["The undoped values hang on the gap, and the coefficient above all on the assumption that electrons and holes have the same relaxation time. At 300 K they hold only for a perfect crystal, since a real one's defects can outnumber so few carriers.", "Each mass is that of one parabolic band with as many electrons and the same conductivity or Seebeck coefficient. Those are of the electrons alone, and count the undoped crystal's own among them.", "The values without an axis are for grains of all orientations side by side.", "While one sign of carrier conducts, the coefficient depends on how the relaxation time changes with energy, and not on its length. The second set of values has scattering in proportion to the density of states, which in doped crystals missed measurements by more, nearly always falling short, and sometimes had the wrong sign.", "Doping only moves the Fermi level in the static crystal's bands, which is crude at 10²¹ per cm³. Phonon drag and polarons are left out, and whether the crystal can be so doped or so heated isn't calculated.", "The remaining notes are on the crystal's structure and ground state.", "A real form can lie above another if it is made at high pressure or temperature. DFT can also misrank two forms, as r²SCAN puts rutile above anatase, and hcp Co above bcc.", "Without spin–orbit coupling, a narrow gap in r²SCAN+rVV10 of a compound of Sb, Te, Hg or Tl can be too wide as well as too narrow."], "caution": "The crystal's structure or ground state is in some doubt; see the notes after the results.", "values": {"net_doping_per_cm3": [1e+18, 1e+19, 1e+20, 1e+21], "seebeck_coefficient_microvolt_per_K": {"300 K": [-413, -222, -88, -66], "600 K": [-518, -347, -190, -122], "900 K": [-135, -418, -285, -168]}, "seebeck_coefficient_with_scattering_by_density_of_states_microvolt_per_K": {"300 K": [-363, -170, -28, -14], "600 K": [-434, -252, -80, -29], "900 K": [-133, -290, -138, -50]}, "seebeck_coefficient_by_axis_microvolt_per_K": {"a": {"300 K": [-432, -240, -102, -67], "600 K": [-535, -375, -213, -125], "900 K": [-61, -428, -306, -173]}, "c": {"300 K": [-399, -208, -72, -64], "600 K": [-501, -318, -161, -116], "900 K": [-276, -402, -254, -160]}}, "conductivity_over_relaxation_time_1e18_per_ohm_m_s": {"300 K": [0.16, 1.6, 14, 110], "600 K": [0.15, 1.4, 13, 120], "900 K": [0.53, 1.4, 12, 120]}, "conductivity_over_relaxation_time_by_axis_1e18_per_ohm_m_s": {"a": {"300 K": [0.1, 1.0, 11, 120], "600 K": [0.11, 1.1, 11, 120], "900 K": [0.51, 1.2, 11, 120]}, "c": {"300 K": [0.28, 2.7, 20, 110], "600 K": [0.22, 2.1, 17, 120], "900 K": [0.55, 1.7, 15, 120]}}, "undoped_seebeck_coefficient_microvolt_per_K": {"300 K": -88, "600 K": -9, "900 K": -13}, "undoped_seebeck_coefficient_with_scattering_by_density_of_states_microvolt_per_K": {"300 K": -405, "600 K": -151, "900 K": -43}, "undoped_seebeck_coefficient_by_axis_microvolt_per_K": {"a": {"300 K": 244, "600 K": 137, "900 K": 68}, "c": {"300 K": -500, "600 K": -256, "900 K": -183}}, "undoped_conductivity_over_relaxation_time_1e18_per_ohm_m_s": {"300 K": 3.6e-05, "600 K": 0.035, "900 K": 0.51}, "undoped_conductivity_over_relaxation_time_by_axis_1e18_per_ohm_m_s": {"a": {"300 K": 2.9e-05, "600 K": 0.033, "900 K": 0.52}, "c": {"300 K": 4.8e-05, "600 K": 0.039, "900 K": 0.49}}, "undoped_carriers_of_each_sign_per_cm3": {"300 K": 120000000000000.0, "600 K": 1.3e+17, "900 K": 2e+18}, "fermi_level_above_the_conduction_band_bottom_eV": {"300 K": [-0.06, 0.01, 0.12, 0.34], "600 K": [-0.18, -0.06, 0.09, 0.32], "900 K": [-0.27, -0.16, 0.03, 0.29]}, "conductivity_mass_in_electron_masses": {"300 K": [0.17, 0.18, 0.2, 0.25], "600 K": [0.2, 0.2, 0.22, 0.24], "900 K": [0.22, 0.22, 0.23, 0.24]}, "seebeck_mass_in_electron_masses": {"300 K": [0.53, 0.54, 0.67, 2.3], "600 K": [0.72, 0.74, 0.95, 2.3], "900 K": [1.2, 1.2, 1.4, 2.4]}, "highest_power_factor_over_relaxation_time_1e10_W_per_m_K2_s": {"300 K": 50, "600 K": 170, "900 K": 330}, "doping_at_that_power_factor_per_cm3": {"300 K": 1e+21, "600 K": 1e+21, "900 K": 1e+21}, "seebeck_coefficient_at_that_power_factor_microvolt_per_K": {"300 K": -66, "600 K": -122, "900 K": -168}, "with_a_coefficient_of_at_least_100_microvolt_per_K": {"highest_power_factor_over_relaxation_time_1e10_W_per_m_K2_s": {"300 K": 10}, "doping_at_that_power_factor_per_cm3": {"300 K": 7e+19}, "seebeck_coefficient_at_that_power_factor_microvolt_per_K": {"300 K": -101}}, "gap_of_these_bands_eV": 0.61}, "structure": {"cell": {"a": 4.172, "c": 10.811}, "sites": [["Ge", "3a", 0, 0, 0], ["Te", "3a", 0, 0, 0.4677]], "relaxed_in": "r²SCAN+rVV10", "starting_structure": "a calculated one from the Materials Project"}, "ground_state": {"method": "r²SCAN+rVV10", "program": "dft", "energy_above_hull_meV_per_atom": 24, "magnetic_order": "none"}, "notes_on_the_results": {"notes": ["HSE06's levels were calculated at every k-point. A rough fit to them, from r²SCAN's bands, served only to choose the first of those k-points.", "The bands have a gap of 0.61 eV.", "Within 0.3 eV of their bottom, the conduction bands have minima at the zone-boundary point k = (0.5, 0, 0.5) (3 valleys), at a point near k = (0.03, 0.03, 1.5) (6 valleys, with one spin, 0.17 eV higher) and at the zone-boundary point k = (0.5, 0, 0.5) (3 valleys, 0.28 eV higher). Here k is in the reciprocal axes of the conventional cell. Valleys with a barrier of under 15 meV between them count as one. Where the coupling parts the spins, a valley that is named for a point may lie beside it. Where two bands cross, the interpolation can make the crossing look like a valley.", "The sums count the calculated bands' states within 1.2 eV of the band edges, with BoltzTraP2's limit on the Fermi function's argument (fd._FD_XMAX) set to 60. For the second set, our script finds the mean squared velocity at each energy in bins of 0.005 meV, on up to eight randomly shifted k-meshes.", "BoltzTraP2 interpolated the bands from 613 k-points that symmetry leaves distinct, and misses further points near the edges by about 6 meV. As a check, the sums were repeated with those further points in the interpolation, with other random shifts. That changes the given tables of Seebeck coefficients and conductivities by 2% or less, with a coefficient's size taken as at least 86 μV/K and at most 500.", "The undoped crystal's own electrons and holes change the coefficient by 10 μV/K or more up to 10¹⁸ per cm³ at 600 K and up to 10¹⁹ at 900 K, and the second set's often at heavier doping and lower temperature too. Those values hang on the gap, and on giving electrons and holes the same relaxation time.", "The highest power factor is sought among the dopings of 10¹⁷ to 10²¹ per cm³ that give the coefficient the carriers' own sign, and leave the Fermi level within 0.5 eV of the gap. At 300, 600 and 900 K it is still rising at one of those limits. At 300 K its coefficient is under 100 μV/K in size, so the carriers' own conduction of heat would leave a poor thermoelectric.", "The remaining notes are on the crystal's structure and ground state.", "The crystal lies 24 meV per atom above another structure of this formula, one from Alexandria in space group R-3m, whose strongest bonds, judged by their lengths, form layers."]}, "run_times": {"this_property": ["r²SCAN single point, 2 runs (2 atoms): 1 s (196 k-points) and 2 s (9×9×9 k-mesh) on 4 vCPUs (AMD EPYC).", "r²SCAN single point with band energies, 3 runs (2 atoms, 432 k-points): from 2 s (bands at 11 k-points) to 5 s (bands at 249 k-points) on 4 vCPUs (AMD EPYC), summing to 11 s.", "r²SCAN+SOC single point with band energies, 6 runs (2 atoms, 7×7×7 k-mesh): from 9 s (bands at 4 k-points) to 39 s (bands at 291 k-points) on 4 vCPUs, summing to 2.2 min.", "Gaussian-process model of a hybrid's correction to the bands, 4 runs: 1 to 2 s each on 4 vCPUs (AMD EPYC), summing to 7 s.", "HSE06+SOC single point with band energies, 3 runs (2 atoms, 5×5×5 k-mesh, light settings): from 1.9 min (bands at 28 k-points) to 4.7 min (bands at 20 k-points) on 16 vCPUs, summing to 8.9 min.", "HSE06+SOC single point with band energies, 2 runs (2 atoms, 5×5×5 k-mesh, light settings): 6.9 min (bands at 323 k-points) and 7.5 min (bands at 322 k-points) on 16 vCPUs (Intel Xeon).", "BoltzTraP2, band interpolation and Boltzmann transport, 2 runs (2 atoms, 8 bands): 23 s (613 irreducible k-points) and 24 s (645 irreducible k-points) on 4 vCPUs (AMD EPYC).", "BoltzTraP2, band interpolation and search for valleys (2 atoms, 8 bands, 613 irreducible k-points): 8 s on 4 vCPUs (AMD EPYC).", "Together these used 6.5 vCPU-hours."]}}